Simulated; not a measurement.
{"step": "CH3CCH* → CH3CC* + H*", "face": "D0₂₃-ZrAl₃(110)", "about": "Part of a network of reactions for the thermal atomic layer deposition of ZrAl3 on itself. The slab was cut from the crystal at rev-vdW-DF2's lattice (a = 4.007, c = 17.296 Å), and is 8.6 Å thick, with its lowest 57% of atoms held and Al outermost. In rev-vdW-DF2 it had the lowest surface energy of 26 endings of 5 low-index faces that aren't polar, each in its smallest cell, at chemical potentials midway between those of the film's equilibria with its two neighbouring solids. In rev-vdW-DF2's tests of this slab with Cl, CO and an adatom, a finer k-mesh than the energies' moved an energy of adsorption by up to 0.03 eV (1.9%), a wider cell (where the site was the same) by 0.01 eV (0.7%), and more held layers by 0.05 eV (3.6%), where the percentages are of those energies' mean size. The film is taken to be this form of the crystal, though it may grow in another, or be amorphous.", "method": "Plane-wave PAW DFT in our DFT code. rev-vdW-DF2 made the structures and vibrations, from starts that learned potentials proposed, and r²SCAN+rVV10, optB88-vdW and RPBE are single points on those structures. optB88-vdW is close kin to rev-vdW-DF2, so their agreement shows little, and RPBE has no dispersion, so it binds large fragments too weakly. A star marks what is adsorbed. Each fragment is alone in its cell on a clean face, where a film that grows is crowded and rough. Energies are electronic, with no zero-point energy unless they say so. The slab is Al66Zr18, with its lowest 48 atoms held, in a cell of 1.47 nm² by 25 Å, with a dipole correction. Its k-mesh is 2×2 shifted for structures and 3×3 shifted for energies, which are extrapolated from a Gaussian smearing of 0.2 eV. Each energy had a search for lower electronic states. rev-vdW-DF2's also tested for a magnet, and the other methods have spin only where it found one. Wavenumbers are with the slab held still, so by the reduced mass the stretch of a bond to one of its atoms is too low, by up to about half where that atom is much the lighter. Reactants and products are each at their lowest found, and apart, from runs that aren't among those timed here. Free molecules and solids were relaxed in rev-vdW-DF2 too, in cells and meshes of their own, and each method has one cutoff for them and the slab. Atoms count as bonded within 1.22 times the sum of their covalent radii plus 0.1 Å, and hollows of different stacking aren't told apart.", "search": "The learned potential PET-MAD began 18 scans and 40 guesses with the bonds half made, and refined the lowest, which it also tried at 24 other places. Another learned potential climbed from 32 copies of the lowest tops. DFT tried 4 of the lowest paths, and a lower one may exist. Moves between sites and conformers are taken to be faster than the step. One calculator jumped between all these structures, which is the likely cause of any warning on its trajectory's energy.", "known_errors": ["Against 15 barriers of small molecules on Ru, Rh, Ir and NiAl, derived from measurements (three are those of functionals that match molecular beams, one of them RPBE), the mean absolute error was 0.41 eV (46% of the mean size) in rev-vdW-DF2, 0.50 (55%) in r²SCAN+rVV10, 0.35 (39%) in optB88-vdW and 0.16 (18%) in RPBE. On average rev-vdW-DF2 put the 7 from the gas 0.56 eV (77%) too low, the 5 splittings on the surface 0.29 eV (31%) too low and the 3 recombinations 0.28 eV (22%) too high. In rev-vdW-DF2, 29 differences between them of over 0.2 eV (0.87 on average) were 58% off, and 86% had the right sign. So rev-vdW-DF2 missed our pass mark (0.2 eV and 25%, with differences under 50% off and 85% right in sign). RPBE met it. Trends between faces are barely tested. No measured case had a halogen, a precursor or a large ligand, or was on Mo or a silicide.", "A random 162 steps were searched again on PET-MAD alone, about three times as hard and from another seed. In rev-vdW-DF2 its top was over 0.1 eV lower (about 14% of a typical barrier) in 24, and that much higher in 11. Only 10 of the lower ones were converged saddles that lead to the products, and those were at most 0.5 eV lower.", "As a test of the program alone, VASP made r²SCAN+rVV10 single points on the same structures for 1099 steps of smaller fragments without spin. Its barriers differed from our DFT code's by a mean 0.004 eV (0.6% of their mean size), and by at most 0.03."], "outcome": "The top is a saddle that was converged on DFT's forces, with a negative curvature along its mode. DFT relaxations from its two sides gave the structures before and after it. Those could stop at 0.05 eV/Å, so either may be a shelf and no true minimum.", "top_above_the_reactants_eV": {"rev-vdW-DF2": 1.73, "r²SCAN+rVV10": 1.94, "optB88-vdW": 1.72, "RPBE": 1.73, "range": "0.22 eV, 12% of their mean size (0.22 eV without RPBE)"}, "top_above_the_free_molecule_eV": {"rev-vdW-DF2": -0.64, "r²SCAN+rVV10": -0.65, "optB88-vdW": -0.61, "RPBE": 0.24, "range": "0.89 eV, 166% of their mean size (0.04 eV without RPBE)", "signs": "differ, but only by RPBE's"}, "reaction_energy_eV": {"rev-vdW-DF2": 0.77, "r²SCAN+rVV10": 0.97, "optB88-vdW": 0.72, "RPBE": 0.81, "range": "0.25 eV, 31% of their mean size (0.25 eV without RPBE)", "signs": "agree"}, "rates": {"about": "By transition-state theory, at kT/h over the highest in free energy of the top and the two sides, with no tunnelling, diffusion or count of equivalent paths. Where two fragments meet, a constant is per site, and is to be multiplied by both coverages. The adsorbate's atoms vibrate harmonically on a rigid slab, with imaginary modes and those under 50 cm⁻¹ raised to that, which understates the entropy of what is loosely bound.", "°C": [200, 300, 400], "forward": {"rev-vdW-DF2_zero_point_change_to_the_top_eV": -0.17, "rev-vdW-DF2_prefactor_over_the_top_at_300_°C_per_s": "9.9e+12", "log10_rate_constant_per_s": {"rev-vdW-DF2": [-3.7, -0.7, 1.4], "r²SCAN+rVV10": [-5.9, -2.6, -0.2], "optB88-vdW": [-3.6, -0.6, 1.5], "RPBE": [-3.7, -0.7, 1.4], "range": [2.3, 2.0, 1.7], "range_without_RPBE": [2.3, 2.0, 1.7]}}, "backward": {"rev-vdW-DF2_zero_point_change_to_the_top_eV": -0.04, "rev-vdW-DF2_prefactor_over_the_top_at_300_°C_per_s": "8.0e+12", "log10_rate_constant_per_s": {"rev-vdW-DF2": [3.0, 4.8, 6.0], "r²SCAN+rVV10": [2.9, 4.7, 6.0], "optB88-vdW": [2.7, 4.5, 5.8], "RPBE": [3.5, 5.2, 6.4], "range": [0.8, 0.7, 0.6], "range_without_RPBE": [0.3, 0.3, 0.2]}}, "from_the_gas": {"about": "Of an ideal gas that is trapped at every collision, and then either leaves or takes this step, on 15 sites a nm².", "collisions_per_site_and_s_at_10_Pa": [13000.0, 12000.0, 11000.0], "log10_chance_per_collision": {"rev-vdW-DF2": [0.0, 0.0, 0.0], "r²SCAN+rVV10": [0.0, 0.0, 0.0], "optB88-vdW": [0.0, 0.0, 0.0], "RPBE": [-5.7, -5.4, -5.1], "range": [5.7, 5.4, 5.1], "range_without_RPBE": [0.0, 0.0, 0.0]}}}, "in_rev-vdW-DF2": {"apart": {"CH3CCH*": "C to 2 Al and 1 Zr (×2)", "CH3CC*": "C to 2 Al and 1 Zr; C to 1 Al and 1 Zr", "H*": "H to 2 Al"}, "along_the_path": {"before": {"eV_against_the_top_on_the_structures_mesh": -1.16, "parting_C1–H2_Å": 1.11, "bonded": "C to 1 Al and 1 Zr (×2)"}, "top": {"eV_against_the_top_on_the_structures_mesh": 0.0, "parting_C1–H2_Å": 1.58, "bonded": "C to 2 Al and 1 Zr; H to 1 Al and 1 Zr; C to 1 Al"}, "after": {"eV_against_the_top_on_the_structures_mesh": -0.54, "parting_C1–H2_Å": 2.59, "bonded": "C to 2 Al and 1 Zr; H to 2 Al and 1 Zr; C to 1 Al and 1 Zr"}}, "at_the_top": {"bonds_to_the_slab_Å": {"C1–Al(s)": [1.95, 2.46], "C1–Zr(s)": [2.37], "H2–Al(s)": [1.98], "H2–Zr(s)": [2.08], "C3–Al(s)": [1.98]}, "own_bonds_Å": {"C1–C3": 1.34, "C3–C4": 1.49, "C4–H5": 1.1, "C4–H6": 1.1, "C4–H7": 1.1}, "bader_charge_e": -2.0, "bader_charges_e": {"C1": -1.01, "H2": -0.42, "C3": -0.66, "C4": 0.03, "H5": 0.04, "H6": 0.0, "H7": 0.02}, "work_function_eV": {"clean": 4.21, "with_it": 4.04}, "d_band_centre_of_the_bonded_atoms_when_clean_eV": 1.24, "largest_move_of_a_slab_atom_Å": 0.34, "wavenumbers_cm-1": "957i 112 147 191 238 289 343 409 546 741 922 973 1031 1091 1332 1404 1414 1495 2901 2959 2993", "structure_Å": "C1 0.00 0.00 0.68; H2 0.62 -1.44 0.51; C3 0.91 0.84 1.20; C4 1.85 0.69 2.34; H5 1.36 1.12 3.24; H6 2.08 -0.36 2.56; H7 2.78 1.25 2.19; Zr(s) 1.06 -0.61 -1.35; Al(s) -1.72 -0.17 -0.22; Al(s) 0.54 2.26 -0.14; Al(s) 1.53 -3.13 0.05"}}, "notes": ["No barrier was sought between the gas and its adsorbed state."], "run_times": ["a search for a fragment's poses with the learned potential PET-MAD (91 atoms): 364 s on 16 vCPUs (AMD EPYC).", "a search for a step's saddles with the learned potential PET-MAD (91 atoms): 785 s on 16 vCPUs (AMD EPYC).", "rev-vdW-DF2 search for a saddle and its ends in our DFT code, with the learned potential PET-MAD choosing the steps, 2 runs (91 atoms): 442 to 754 s each on 16 vCPUs (AMD EPYC).", "rev-vdW-DF2 relaxation of a slab in our DFT code (84 atoms): 34 s on 16 vCPUs (Intel Xeon).", "rev-vdW-DF2 single point on a slab in our DFT code, with a search for lower electronic states, 3 runs (84 to 91 atoms): 63 to 278 s each on 16 vCPUs (AMD EPYC, Intel Xeon).", "r²SCAN+rVV10 single point on a slab in our DFT code, with a search for lower electronic states, 2 runs (84 to 91 atoms): 99 to 140 s each on 16 vCPUs (AMD EPYC).", "optB88-vdW single point on a slab in our DFT code, with a search for lower electronic states, 2 runs (84 to 91 atoms): 56 to 75 s each on 16 vCPUs (AMD EPYC, Intel Xeon).", "RPBE single point on a slab in our DFT code, with a search for lower electronic states, 2 runs (84 to 91 atoms): 31 to 169 s each on 16 vCPUs (AMD EPYC, Intel Xeon).", "searches for saddles and their ends with a learned potential, and not DFT (91 atoms): 28 s on one shared H100.", "rev-vdW-DF2 force constants of an adsorbate by finite differences in our DFT code, 2 runs (91 atoms): 230 to 970 s each on 16 vCPUs (AMD EPYC, Intel Xeon)."]}